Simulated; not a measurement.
{"formula": "Y2Co5Ga2", "space_group": "R-3m", "property": "electric field gradients and quadrupole couplings", "method": {"name": "r²SCAN", "program": "dft", "known_error": "In our tests on 74 crystals, none a known magnet or with a U, 83 quadrupole couplings lay typically 10% from the measured ones, but small ones can be far off, and in four salts with nearly degenerate d orbitals Fe's Mössbauer splittings were mostly 1.6 to 3 times too large."}, "notes": ["The gradients are for atoms at rest. Vzz is the tensor's principal value of largest size. A coupling is the size of eQVzz/h, for the isotope's tabulated quadrupole moment Q (Stone, IAEA, INDC(NDS)-0833, 2021). A site's number counts its element's sites in the structure's order.", "The gradients are those of the magnetic state, whose order, uneven filling of the orbitals or slight distortion can give a site a gradient or an asymmetry that the structure's symmetry forbids. Where it makes a site's atoms differ, the largest is given. An NQR line leaves out the hyperfine field of that order, which would split it.", "The remaining notes are on the crystal's structure and ground state.", "r²SCAN puts the magnetic metals Cr, Fe and Co too low in energy beside many of their compounds, so one that has been made can seem unstable, most of all where that element is among its competing phases.", "r²SCAN can give a metal moments that are too large, or that the real one lacks, and can choose the wrong order."], "values": {"sites": {"Y1": {"Vzz_1e21_V_per_m2": 1.01, "asymmetry": 0.0}, "Y2": {"Vzz_1e21_V_per_m2": 1.56, "asymmetry": 0.0}, "Co1": {"Vzz_1e21_V_per_m2": -0.01}, "Co2": {"Vzz_1e21_V_per_m2": 3.78, "asymmetry": 0.63, "isotope": "59Co", "quadrupole_coupling_size_MHz": 38.4, "highest_NQR_line_MHz": 7.88}, "Co3": {"Vzz_1e21_V_per_m2": -3.93, "asymmetry": 0.08, "isotope": "59Co", "quadrupole_coupling_size_MHz": 39.9, "highest_NQR_line_MHz": 8.55}, "Ga1": {"Vzz_1e21_V_per_m2": -8.17, "asymmetry": 0.0, "Vzz_axis": "along c", "isotope": "69Ga", "quadrupole_coupling_size_MHz": 33.8, "highest_NQR_line_MHz": 16.9}, "Ga2": {"Vzz_1e21_V_per_m2": -6.78, "asymmetry": 0.0, "Vzz_axis": "along c", "isotope": "69Ga", "quadrupole_coupling_size_MHz": 28.0, "highest_NQR_line_MHz": 14.0}}}, "structure": {"cell": {"a": 5.169, "c": 35.074}, "sites": [["Y", "6c", 0, 0, 0.3524], ["Y", "6c", 0, 0, 0.4509], ["Co", "3a", 0, 0, 0], ["Co", "9d", 0.5, 0, 0.5], ["Co", "18h", 0.1658, 0.8342, 0.9447], ["Ga", "6c", 0, 0, 0.1116], ["Ga", "6c", 0, 0, 0.2229]], "relaxed_in": "r²SCAN", "starting_structure": "a guess, made by putting other elements into another crystal's structure, and relaxing or resizing it with learned potentials"}, "ground_state": {"method": "r²SCAN", "program": "dft", "energy_above_hull_meV_per_atom": 83, "magnetic_order": "ferrimagnetic"}, "notes_on_the_results": {"notes": ["By Löwdin's projections, Ga1's p orbital along the axis of Vzz holds 0.98 electrons, and the two across it 0.81 each on average; Ga2's p orbital along the axis of Vzz holds 0.98 electrons, and the two across it 0.84 each on average. These counts move charge from anions to cations, so they compare only between sites with like neighbours, and to about 0.03 electron. In our tests an imbalance of under 0.2 electron followed the gradient poorly.", "At Y1, Y2, Co1, Co2 and Co3, a coarser mesh of k-points may change the gradient by up to a quarter, or by 0.04 × 10²¹ V/m² where it is small.", "At Co1 the asymmetry comes out as 0.00, and 59Co's coupling and highest NQR line as 0.107 and 0.023 MHz. Only Vzz is given as a value, and it shows only that the gradient is near zero, since in a metal so small a one may be mostly the k-mesh's noise."]}, "run_times": {"this_property": ["r²SCAN single point with electric field gradients, 2 runs (18 atoms, spin-polarised): 78 s (432 k-points) and 2.1 min (784 k-points) on 16 vCPUs (AMD EPYC).", "r²SCAN single point (18 atoms, 432 k-points, spin-polarised): 61 s on 16 vCPUs (AMD EPYC).", "Together these used 70 vCPU-minutes."]}}